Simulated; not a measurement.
{"formula": "BaCu4SnP2", "space_group": "P4/mmm", "property": "electric field gradients and quadrupole couplings", "method": {"name": "r²SCAN", "program": "dft", "known_error": "In our tests on 74 crystals, 83 quadrupole couplings of various elements lay typically 10% from the measured ones, and within 25% four times in five, though small ones can be far off."}, "notes": ["The gradients are for atoms at rest. Vzz is the tensor's principal value of largest size. A coupling is the size of eQVzz/h, for the isotope's tabulated quadrupole moment Q (Stone, IAEA, INDC(NDS)-0833, 2021).", "Spin–orbit coupling is left out, which can move the gradients at and beside Sn. In our tests it moved some heavy elements' by next to nothing, and Bi's in Bi₂Se₃ by over half.", "The remaining notes are on the crystal's structure and ground state.", "r²SCAN puts grey tin, the reference for Sn, about 0.1 eV per atom too far below white tin, the metal (against the real difference in Mehl et al., arXiv:2010.07168). So a metal's formation energy can be about 0.1 eV too high for each Sn atom, as our fit to measured intermetallics also finds, with a wide scatter. That changes its energy above the hull only where elemental Sn is a competing phase."], "caution": "Some of these results are doubtful; see the notes after them.", "structure": {"cell": {"a": 4.027, "c": 9.356}, "sites": [["Ba", "1a", 0, 0, 0], ["Cu", "4i", 0, 0.5, 0.3124], ["Sn", "1b", 0, 0, 0.5], ["P", "2h", 0.5, 0.5, 0.2008]], "relaxed_in": "r²SCAN", "starting_structure": "a calculated one from the Alexandria database"}, "values": {"sites": {"Ba": {"Vzz_1e21_V_per_m2": -4.4, "asymmetry": 0.0, "isotope": "137Ba", "quadrupole_coupling_size_MHz": 25.1, "highest_NQR_line_MHz": 12.6}, "Cu": {"Vzz_1e21_V_per_m2": -5.02, "asymmetry": 0.01, "Vzz_axis": "at right angles to c", "isotope": "63Cu", "quadrupole_coupling_size_MHz": 26.7, "highest_NQR_line_MHz": 13.3}, "Sn": {"Vzz_1e21_V_per_m2": -4.25, "asymmetry": 0.0}, "P": {"Vzz_1e21_V_per_m2": 2.42, "asymmetry": 0.0}}}, "ground_state": {"method": "r²SCAN", "program": "dft", "energy_above_hull_meV_per_atom": 48, "magnetic_order": "none"}, "notes_on_the_results": {"notes": ["Among the atoms of Cu, Vzz lies along 2 different directions.", "By Löwdin's projections, Cu's d orbitals hold 9.71 electrons, and dxy + dx²−y² − (dxz + dyz)/2 − dz² is +0.05, with z along the axis of Vzz. These counts move charge from anions to cations, so they compare only between sites with like neighbours, and to about 0.03 electron. A positive imbalance makes Vzz more positive, but uneven p orbitals, which aren't counted, often outweigh it.", "At Ba, Sn and P, a coarser mesh of k-points may change the gradient by up to a quarter, or by 0.04 × 10²¹ V/m² where it is small."]}, "run_times": {"this_property": ["r²SCAN single point with electric field gradients (8 atoms, 2,700 k-points): 13 s on 16 vCPUs (AMD EPYC).", "r²SCAN single point with electric field gradients (8 atoms, 1,210 k-points): 25 s on 4 vCPUs (AMD EPYC).", "r²SCAN single point (8 atoms, 576 k-points): 22 s on 4 vCPUs (AMD EPYC).", "Together these used 6.6 vCPU-minutes."]}}